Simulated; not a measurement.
{"formula": "Ca3LaAu4", "space_group": "Im-3m", "property": "relaxed structure and formation energy", "method": {"name": "r²SCAN", "program": "our DFT code", "known_error": "On alloys and other crystals with few anions or none in our tests, it missed measured formation enthalpies by 0.05 eV per atom and volumes by 1.5% on average. Its competing phases and elements may have used any of our builds. Put on one zero, their energies agreed within 0.13 meV per atom in nine of ten, but about one magnetic run in fifty ended in another state."}, "notes": ["A learned potential took the relaxation's first steps, and DFT finished it. No distortion of lower symmetry was looked for, except any that an order of spins or orbitals brings, so the crystal may be unstable against one.", "The values with spin–orbit coupling rest on a further run, with no atom moved. All the others leave it out. In our tests on six compounds, our DFT code and VASP differed by 0.01 eV per atom on average in the coupling's effect on the formation energy.", "The hull is built from a list of measured and predicted phases of these elements, in the same method. Most of those were relaxed by a learned potential and then loosely by DFT, which in a few left the potential's cell as it was.", "In our tests the cohesive energies of 22 transition metals missed by 0.4 eV per atom on average, and a compound carries its elements' errors in proportion.", "The states at the Fermi level are averaged over about 0.1 eV.", "The formation energy is relative to fcc Ca, double hcp La and fcc Au.", "Our list of phases has no other structure of this formula, so none was compared."], "structure": {"cell": {"a": 7.299}, "sites": [["Ca", "6b", 0, 0.5, 0.5], ["La", "2a", 0, 0, 0], ["Au", "8c", 0.25, 0.25, 0.25]], "relaxed_in": "r²SCAN", "before_relaxation": {"source": "a calculated one from the Alexandria database", "space_group": "Im-3m", "cell": {"a": 7.343}, "sites": [["Ca", "6b", 0, 0.5, 0.5], ["La", "2a", 0, 0, 0], ["Au", "8c", 0.25, 0.25, 0.25]]}}, "values": {"formation_energy_eV_per_atom": -0.831, "energy_above_hull_meV_per_atom": 37, "cohesive_energy_eV_per_atom": 3.81, "band_gap_eV": 0.0, "states_at_fermi_level_per_eV_per_atom": 0.67, "unenhanced_sommerfeld_coefficient_mJ_per_K2_per_mol_of_atoms": 1.59, "density_g_per_cm3": 8.94, "volume_Å3_per_atom": 24.3, "magnetic_order": "none", "formation_energy_with_spin_orbit_eV_per_atom": -0.841, "band_gap_with_spin_orbit_eV": 0.0, "states_at_fermi_level_with_spin_orbit_per_eV_per_atom": 0.58, "dimensions_of_bonding": 3, "is_polar": false, "nearest_neighbours_Å": {"Ca–Au": 3.16, "La–Au": 3.16}, "neighbours": {"Ca": "8 Au at 3.16 Å, 4 Ca at 3.65 Å and 2 La at 3.65 Å", "La": "8 Au at 3.16 Å and 6 Ca at 3.65 Å", "Au": "6 Ca at 3.16 Å and 2 La at 3.16 Å"}, "shortest_distances_of_other_pairs_Å": {"Au–Au": 3.65}, "lowest_mixture_of_other_formulas": [{"formula": "CaLaAu2", "space_group": "P2_1/m", "share_of_atoms": 0.5, "formation_energy_eV_per_atom": -0.883, "structure_is_by_analogy": true}, {"formula": "CaAu", "space_group": "P2_1/m", "share_of_atoms": 0.5, "formation_energy_eV_per_atom": -0.853, "structure_is_by_analogy": true}], "energy_above_that_mixture_meV_per_atom": 37}, "notes_on_the_results": {"notes": ["The relaxed crystal is itself among the listed phases, one from Alexandria.", "No lower state came from starting with parallel spins."]}, "run_times": {"relaxation_and_ground_state": ["The learned potential PET-MAD, first guess at the structure, which DFT may not use (8 atoms): 17 s on 4 vCPUs (Intel Xeon).", "Our DFT code, r²SCAN single point, 5 runs (8 atoms): from 4 s (6×6×6 k-mesh, light settings) to 11 s (6×6×6 k-mesh, spin-polarised, light settings) on 4 vCPUs, summing to 43 s.", "Our DFT code, r²SCAN relaxation (8 atoms, 6×6×6 k-mesh, 3 steps): 7 s on 4 vCPUs (AMD EPYC).", "Our DFT code, r²SCAN single point with band energies (8 atoms, 7×7×7 k-mesh, bands at 68 k-points): 10 s on 4 vCPUs (Intel Xeon 6975P-C).", "Our DFT code, r²SCAN single point with density of states (8 atoms, 5×5×5 k-mesh, 10×10×10 k-mesh for the density of states): 13 s on 4 vCPUs (Intel Xeon Platinum 8488C).", "Our DFT code, r²SCAN+SOC single point with density of states (8 atoms, 5×5×5 k-mesh, 10×10×10 k-mesh for the density of states): 27 s on 4 vCPUs (Intel Xeon 6975P-C).", "Together these used 7.8 vCPU-minutes."]}}